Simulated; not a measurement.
{"formula": "V7Al", "space_group": "R-3m", "property": "plasma frequency and Fermi velocity", "method": {"name": "r²SCAN", "program": "The DFT code and BoltzTraP2 26.3.1", "known_error": "In our tests on 28 metals, its plasma frequencies missed the measured ones by 13% in the median and were mostly too high, most of all in the magnets Fe and FeSn, at 1.7 and 2.6 times the measured."}, "notes": ["BoltzTraP2 interpolated the bands from 125 irreducible k-points. The sums over the Fermi surface are at 300 K, without spin–orbit coupling. The plasma frequency is Drude's, unscreened. All electrons are taken to have one mean free path λ, which isn't calculated. Correlations that make electrons heavier are left out.", "These are the figures of the magnetic order that is given, and can change much with that order."], "caution": "The crystal's structure or ground state is in some doubt; see the notes after the results.", "values": {"plasma_frequency_eV": 3.71, "rms_fermi_velocity_1e5_m_per_s": 2.44, "resistivity_times_mean_free_path_1e-16_ohm_m2": 9.46, "lowest_plasma_frequency_eV": 3.69, "highest_plasma_frequency_eV": 3.76, "resistivity_times_mean_free_path_along_best_axis_1e-16_ohm_m2": 9.35, "resistivity_times_mean_free_path_along_worst_axis_1e-16_ohm_m2": 9.52, "spin_polarisation_of_current_percent": 8}, "structure": {"cell": {"a": 8.53, "c": 10.389}, "sites": [["V", "6c", 0, 0, 0.1212], ["V", "18h", 0.1638, 0.8362, 0.9581], ["V", "18h", 0.1638, 0.8362, 0.206], ["Al", "6c", 0, 0, 0.3724]], "relaxed_in": "r²SCAN", "starting_structure": "a calculated one from the Alexandria database"}, "ground_state": {"method": "r²SCAN", "program": "dft", "energy_above_hull_meV_per_atom": 58, "magnetic_order": "ferrimagnetic", "kind_of_order_is_decided_in_this_method": false}, "notes_on_the_results": {"notes": ["The plasma frequency is 3.69 eV in the ab plane and 3.76 along c, with a root mean square of 3.71.", "The resistivity times λ is 9.52 × 10⁻¹⁶ Ω m² in the ab plane and 9.35 along c, with a harmonic mean of 9.46.", "The mean plasma frequency is 2.74 eV for the majority spin and 2.51 eV for the minority spin, which add in squares. In these sums the two spins have 0.53 and 0.68 states per eV and atom, with root-mean-square velocities of 2.72 and 2.20 × 10⁵ m/s. With one relaxation time, the current's spin polarisation is 8%, in favour of the majority spin.", "The remaining notes are on the crystal's structure and ground state.", "Another structure of this formula, one built by analogy with a form of Mg₇Al, in space group Cmmm, lies 35 meV per atom below the crystal.", "The magnetic order is undecided, since the lowest states are too close to rank with confidence. DFT often gives a metal weak moments that the real one lacks, so this one's may not be real."]}, "run_times": {"this_property": ["r²SCAN single point with band energies, 3 runs (16 atoms, 500 k-points, spin-polarised): from 28 s (bands at 58 k-points) to 72 s (bands at 320 k-points) on 16 vCPUs (AMD EPYC), summing to 2.4 min.", "BoltzTraP2, band interpolation and Boltzmann transport, 2 runs (16 atoms): 8 s (32 bands, 58 irreducible k-points) and 8 s (33 bands, 125 irreducible k-points) on 4 vCPUs (Intel Xeon).", "Together these used 39 vCPU-minutes."]}}